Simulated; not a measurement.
{"formula": "RbKAuP", "space_group": "P2_1/m", "property": "refractive index and optical absorption", "method": {"name": "r²SCAN+rVV10 by independent particles, moved to HSE06's gap, without excitons, local fields, phonons or spin–orbit coupling", "program": "dft", "known_error": "In our tests on 54 crystals with direct gaps over 1.2 eV, it missed the refractive index measured below the gap by 3% on average, while Abbe numbers were about a quarter too high, and absorption near the edge was often only half the measured."}, "notes": ["If p, d or f levels of Au form a band edge, spin–orbit coupling mixes them, which can brighten a weak or forbidden transition, though not one that parity forbids, and can shrink the spread between polarisations.", "The onsets share the error of HSE06's gap. In our tests on 150 semiconductors to which it gave 1 to 4 eV, HSE06 missed the measured gap by 0.3 eV on average, and was up to about 1 eV too narrow in ionic ones."], "caution": "Some of these results are doubtful; see the notes after them.", "structure": {"cell": {"a": 6.118, "b": 6.178, "c": 6.346, "beta": 106.31}, "sites": [["Rb", "2e", 0.4625, 0.25, 0.8223], ["K", "2e", 0.8116, 0.25, 0.4883], ["Au", "2a", 0, 0, 0], ["P", "2e", 0.2319, 0.25, 0.2579]], "relaxed_in": "r²SCAN+rVV10", "starting_structure": "a calculated one from the Open Quantum Materials Database"}, "values": {"refractive_index_at_long_wavelengths": 2.57, "electronic_permittivity": 6.61, "refractive_index_at_589_nm": 3.12, "refractive_index_at_589_nm_by_polarisation": {"at 35° from a": 2.51, "at 51° from c": 3.24, "along b": 3.53}, "birefringence_at_long_wavelengths": 0.577, "birefringence_at_589_nm": 1.027, "abbe_number": null, "onset_of_direct_absorption_at_1_per_μm_eV": 1.94, "onset_above_band_gap_eV": 0.48, "onset_of_direct_absorption_at_10_per_μm_eV": 2.42, "direct_absorption_at_589_nm_per_μm": 1.2, "efficiency_of_an_ideal_solar_cell_0.5_μm_thick_by_direct_absorption_percent": 20.7}, "ground_state": {"method": "r²SCAN+rVV10", "program": "dft", "energy_above_hull_meV_per_atom": 3, "magnetic_order": "none"}, "notes_on_the_results": {"notes": ["Every transition is moved up by 0.38 eV, which makes the least direct gap 1.46 eV, as in HSE06. That is also its band gap.", "The transition across r²SCAN+rVV10's least direct gap, at Γ, is weak: its Kane energy 2|p|²/m is 0.28 eV, as a mean over polarisations. The first transition at that point whose mean Kane energy is 1 eV or more lies 0.82 eV higher.", "Direct absorption that is under 1 per μm, but can still matter in a thick piece, begins at the least direct gap of 1.46 eV.", "Some polarisation reaches 1 per μm at 1.52 eV, and at 2.26 eV all of them do, a spread of 0.75 eV. The first polarisation lies at 23° from c and the last at 44° from c, 66° apart.", "Up to 8 eV, the mean ε₂, smoothed by 0.1 eV, has peaks of 7.9 at 3.0 eV and 9.4 at 3.6 eV.", "Light of 589 nm lies above the direct gap, so the index there is the real part of a complex one, which we haven't tested and which can change fast with the wavelength. The mean index rises by 0.7434 from 656 to 486 nm, for an Abbe number of 2.9, which doesn't count, since the crystal absorbs at or near those wavelengths.", "Sunlight (AM1.5G) offers 30.3 mA/cm² above the band gap of 1.46 eV, of which a film 500 nm thick on a mirror, with no reflection at its front, absorbs 19.4. With only the radiative loss of a perfect absorber with that gap, a film's efficiency would be 20.7%.", "Spin–orbit coupling, which is left out, narrows the least direct gap by 0.07 eV, and may move the onsets by as much.", "The remaining notes are on the crystal's structure and ground state.", "At its size, the gap in r²SCAN+rVV10 is typically 20 to 40% too narrow, by our tests, and can be under half the real one."]}, "run_times": {"this_property": ["HSE06 single point with band energies (8 atoms, 72 k-points, bands at 3 k-points): 24 s on 16 vCPUs (Intel Xeon).", "r²SCAN+rVV10 single point with independent-particle optics (8 atoms, 72 k-points, 36-point k-mesh for the optics, 84 bands, k·p interpolation between the k-points): 55 s on 4 vCPUs (Intel Xeon).", "r²SCAN+rVV10 single point with independent-particle optics (8 atoms, 72 k-points, 1 k-point for the optics, 14 empty bands): 23 s on 4 vCPUs (Intel Xeon).", "Together these used 12 vCPU-minutes."]}}